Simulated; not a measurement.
{"subject": "Diffusion of one Rh adatom at an A step (with a square microfacet), with Co in every second site of its edge, of Rh(111)", "series": ["Rh adatoms at an A step (with a square microfacet) of Rh(111), with a solute in its edge, in which the solute changes"], "substrate": "The cell has Co₂Rh₇₈ and one adatom, in 10.69 × 11.02 Å at 90°, and is 24.1 Å high. It was cut from the fcc crystal (a = 3.780 Å in PBEsol), with close-packed rows along x, and its lowest 40 atoms are held. The slab is the vicinal (3 2 2) face, whose straight steps have no kinks and lie only four or five rows apart. The added element's arrangement is a chosen model, and wasn't compared with others, such as mixed, clustered or misfitted ones. In PBEsol the slab's moments of over 0.3 μB are all parallel. The clean slab was relaxed in each semilocal method, also from one random shake, which found nothing lower by over 0.02 eV. No other reconstruction was tried, whatever the real face does.", "method": {"PBEsol": "Plane-wave PAW in the DFT code, with a cutoff of 420 eV (the middle of a smooth one), 3 × 3 k-points centred on Γ, Gaussian smearing of 0.15 eV extrapolated to zero, and a dipole correction. Spin is collinear, with a free moment. Each site and saddle is converged to 0.03 eV/Å on DFT's own forces, and each saddle's DFT curvature along its path is negative or nearly zero, unless a doubt says otherwise. Forces had an SCF tolerance of 1e-6 eV an atom, which is looser than the default. Each energy had the default, and the program's search for lower electronic states. In a magnetic slab that search keeps the order of the slab's moments.", "r²SCAN+rVV10": "Converged in the same way at its own lattice constant (+0.2%), with a cutoff of 510 eV. Its points began at PBEsol's, and it had no search of its own for other sites or paths.", "RPBE": "Converged in the same way at its own lattice constant (+1.9%), with a cutoff of 420 eV. Its points began at PBEsol's, and it had no search of its own for other sites or paths.", "search": "The learned potential PET-OMat-S v1.0.0, corrected to this case's 44 PBEsol points, proposed the structures. From 26 unlike places it found 8 sites and traced 5 paths between sites, and 6 exchanges with one surface atom, of which DFT followed the lowest if it came within about 0.6 eV of the hops. Every energy here is DFT's, but which sites a saddle joins, and the stability of each point in other directions, rest on that corrected potential.", "left_out": "The energies have no zero-point or thermal part, and no spin–orbit coupling. The cell is neutral, and the surface has no defects but those named."}, "known_errors": ["Against 5 measured barriers along steps, r²SCAN+rVV10's median error is 35% (0.27 eV), and against 10 measured Ehrlich–Schwoebel barriers it is 0.15 eV (120% of their mean size), with 0.68 eV the worst. PBEsol's are 39% and 136%, and RPBE's 30% and 98%. Always guessing the median measured value would err by 18% and 0.05 eV (44%), so both miss our marks. It was noticed afterwards that one measured descent probably counts from a trap at the step's brink. Counted so, r²SCAN+rVV10's median error falls to 0.10 eV (85%), which still misses. Real steps have kinks, at which descent can be easier. On flat faces, mostly of metals, r²SCAN+rVV10's barriers have a median error of 26% against 87 measurements, which misses our mark of 20%.", "Against 26 measured adsorption energies of metal atoms, nearly all on metals, r²SCAN+rVV10's median error is 26% (0.53 eV; always guessing the measured median gives 15%), and it binds too strongly in 21. That misses our mark of 10%.", "A harder search from other starts, begun on another potential, was made for 7 random cases of this sort (1 slower one had not ended, and may do worse). It changed none of 27 barriers by over 0.03 eV, and 1 more had a value in only one of the searches. Rearranged structures are only met by chance, and it met one over 0.1 eV below the usual search's lowest in none of those cases.", "In 4 random cases at steps, one more layer with a finer k-mesh and more vacuum changed barriers by a mean of 0.02 eV (4% of their mean size) and at most 0.05 eV, and adsorption energies by a mean of 0.01 eV (1% or less of their mean size) and at most 0.01 eV. It changed one case's Ehrlich–Schwoebel barriers by more, from +0.09 to -0.06 eV by a hop, and from -0.07 to -0.16 by exchange. Wider terraces weren't tried. "], "meanings": "An adsorption energy is from the clean slab and the free atom, and is negative where the atom binds. The terrace's hop runs along the step, between the first and second rows behind the edge's own. A barrier for descending counts from the lowest site at the brink, or from the terrace's if the brink has none. An Ehrlich–Schwoebel barrier is the descent's saddle less that of the terrace's hop. In an exchange the adatom takes the place of an atom of the edge, and pushes it out to the step's foot. Exchange on the terrace and along the foot isn't covered, though on some (100) faces it is the terrace's easier move.", "energies_eV": {"barrier for hopping on the terrace": {"r²SCAN+rVV10": 0.127, "RPBE": 0.185}, "barrier for hopping along the step's foot": {"PBEsol": 0.872, "r²SCAN+rVV10": 0.801, "RPBE": 0.752}, "barrier for descending by a hop": {"PBEsol": 0.644, "r²SCAN+rVV10": 0.727, "RPBE": 0.557}, "Ehrlich–Schwoebel barrier, by a hop": {"PBEsol": 0.307, "r²SCAN+rVV10": 0.394, "RPBE": 0.207}, "barrier for descending by exchange": {"PBEsol": 0.211, "r²SCAN+rVV10": 0.214, "RPBE": 0.236}, "Ehrlich–Schwoebel barrier, by exchange": {"PBEsol": -0.126, "r²SCAN+rVV10": -0.118, "RPBE": -0.115}, "energy at the step's foot, from the terrace": {"PBEsol": -1.231, "r²SCAN+rVV10": -1.224, "RPBE": -1.023}, "adsorption energy at the step's foot": {"PBEsol": -6.276, "r²SCAN+rVV10": -5.441, "RPBE": -4.733}}, "agreement_between_methods": ["The barrier for hopping along the step's foot spans 0.120 eV among these 3 methods, or 15% of their mean size.", "The adsorption energy at the step's foot spans 1.543 eV among these 3 methods, or 28% of their mean size.", "Of descent by a hop and descent by exchange, descent by exchange is lower in PBEsol, r²SCAN+rVV10 and RPBE.", "They agree on the sign of each energy that more than one of them gives."], "rates_per_second": {"about": "At 25, 100, 250 and 400 °C, for crossing one copy of that saddle from the site that its barrier counts from, by transition-state theory with no tunnelling or recrossing. Every method takes PBEsol's prefactors, which treat the adatom alone, on a held slab, as a quantum harmonic oscillator. The prefactors haven't been checked against measurements, and an error of 0.1 eV in a barrier changes a rate 49-fold at 25 °C and 5.6-fold at 400 °C.", "hopping on the terrace": {"prefactor": "2.4e12, 2.4e12, 2.3e12, 2.3e12 (from vibrations of 2.9, 3.0 and 5.7 THz at the site, and 3.6 and 5.9 THz across the saddle)", "note": "The barrier is under 3 kT from 250 °C in r²SCAN+rVV10. The motion is then no longer by separate hops, and the rate is only a scale.", "PBEsol": "5.3e8, 2.8e9, 2.0e10, 5.7e10", "r²SCAN+rVV10": "1.7e10, 4.5e10, 1.4e11, 2.6e11", "RPBE": "1.8e9, 7.5e9, 3.9e10, 9.7e10", "fastest_over_slowest": "32, 16, 7.2, 4.6"}, "hopping along the step's foot": {"prefactor": "6.5e12, 6.5e12, 6.4e12, 6.4e12 (from vibrations of 3.3, 3.9 and 5.5 THz at the site, and 1.9 and 5.8 THz across the saddle)", "PBEsol": "1.2e-2, 1.1e1, 2.6e4, 1.9e6", "r²SCAN+rVV10": "1.9e-1, 9.8e1, 1.2e5, 6.4e6", "RPBE": "1.3e0, 4.5e2, 3.7e5, 1.5e7", "fastest_over_slowest": "1.1e2, 42, 14, 7.9"}, "descending by a hop": {"prefactor": "1.8e12, 1.8e12, 1.8e12, 1.8e12 (from vibrations of 2.3, 3.3 and 5.9 THz at the site, and 4.3 and 5.6 THz across the saddle)", "PBEsol": "2.4e1, 3.7e3, 1.1e6, 2.8e7", "r²SCAN+rVV10": "9.4e-1, 2.8e2, 1.8e5, 6.6e6", "RPBE": "7.0e2, 5.5e4, 7.9e6, 1.2e8", "fastest_over_slowest": "7.5e2, 2.0e2, 43, 19"}, "descending by exchange": {"prefactor": "2.4e12, 2.4e12, 2.3e12, 2.3e12 (assumed to be that for hopping on the terrace, so these rates may be tenfold off or more)", "PBEsol": "6.4e8, 3.3e9, 2.2e10, 6.2e10", "r²SCAN+rVV10": "5.7e8, 3.0e9, 2.0e10, 5.9e10", "RPBE": "2.4e8, 1.5e9, 1.3e10, 4.0e10", "fastest_over_slowest": "2.6, 2.2, 1.7, 1.5"}}, "sites_and_saddles_in_PBEsol": {"terrace site": {"nearest_neighbours_A": "1 Rh at 2.43, 2 Rh at 2.44", "distance_beyond_the_edge's_row_A": -2.97, "height_over_the_edge's_row_A": 1.87, "most_displaced_atom_of_the_slab": "Rh, by 0.13 Å", "adatom's_Bader_charge_e": -0.01, "adatom's_Hirshfeld_moment_muB_along_the_top_layer's": 0.0, "change_in_the_work_function_eV": -0.33, "atoms_around_the_adatom_A": "Rh 0.00 0.00 0.00; Rh 0.00 1.29 -2.06; Rh 1.44 -1.15 -1.60; Rh -1.44 -1.15 -1.60; Rh 0.00 -3.29 -1.23; Rh 2.68 1.18 -2.06; Rh -2.68 1.18 -2.06; Rh 0.00 -0.74 -3.88"}, "saddle on the terrace": {"nearest_neighbours_A": "2 Rh at 2.38", "distance_beyond_the_edge's_row_A": -3.39, "height_over_the_edge's_row_A": 1.94, "most_displaced_atom_of_the_slab": "Rh, by 0.15 Å", "adatom's_Bader_charge_e": 0.0, "adatom's_Hirshfeld_moment_muB_along_the_top_layer's": -0.11, "change_in_the_work_function_eV": -0.32, "adatom's_rough_share_of_the_motion_along_the_path": 0.96, "atoms_around_the_adatom_A": "Rh 0.00 0.00 0.00; Rh -0.74 0.86 -2.09; Rh 0.72 -1.62 -1.59; Rh 1.93 0.75 -2.00; Rh -1.98 -1.47 -1.57; Co -0.70 -3.66 -1.34; Rh 3.35 -1.51 -1.62; Rh 0.65 3.06 -2.52; Rh -3.39 0.78 -2.07; Rh -0.70 -1.17 -3.88"}, "site at the brink": {"energy_over_the_terrace_site_eV": -0.12, "nearest_neighbours_A": "1 Co at 2.27, 1 Rh at 2.44, 1 Rh at 2.50", "distance_beyond_the_edge's_row_A": -0.63, "height_over_the_edge's_row_A": 1.75, "most_displaced_atom_of_the_slab": "Co, by 0.21 Å", "adatom's_Bader_charge_e": -0.11, "adatom's_Hirshfeld_moment_muB_along_the_top_layer's": 0.77, "change_in_the_work_function_eV": -0.28, "atoms_around_the_adatom_A": "Rh 0.00 0.00 0.00; Co -1.09 -1.07 -1.68; Rh 0.38 1.34 -2.00; Rh 1.71 -0.98 -1.54; Rh -2.28 1.22 -1.96; Rh 3.06 1.23 -1.98; Rh 0.37 -0.73 -3.77; Rh -3.66 -0.98 -1.59"}, "saddle of the descent by a hop": {"energy_over_the_terrace_site_eV": 0.523, "nearest_neighbours_A": "1 Co at 2.19, 1 Rh at 2.35", "distance_beyond_the_edge's_row_A": 0.78, "height_over_the_edge's_row_A": 1.43, "most_displaced_atom_of_the_slab": "Rh, by 0.20 Å", "adatom's_Bader_charge_e": -0.05, "adatom's_Hirshfeld_moment_muB_along_the_top_layer's": 0.96, "change_in_the_work_function_eV": -0.24, "adatom's_rough_share_of_the_motion_along_the_path": 0.94, "atoms_around_the_adatom_A": "Rh 0.00 0.00 0.00; Co -1.32 0.55 -1.66; Rh 1.73 0.46 -1.52; Rh 0.20 2.62 -1.90; Rh -1.14 -1.52 -3.17; Rh 0.20 0.70 -3.71; Rh 1.55 -1.55 -3.21; Rh -3.84 0.48 -1.56; Rh -2.50 2.71 -1.96"}, "saddle of the descent by exchange": {"energy_over_the_terrace_site_eV": 0.09, "nearest_neighbours_A": "1 Co at 2.22, 1 Rh at 2.44, 1 Rh at 2.64, 1 Rh at 2.66", "distance_beyond_the_edge's_row_A": -0.54, "height_over_the_edge's_row_A": 1.32, "most_displaced_atom_of_the_slab": "Co, by 1.06 Å, with its neighbours 1 Rh at 2.22, 1 Rh at 2.28, 1 Rh at 2.36, 1 Rh at 2.48 Å", "adatom's_Bader_charge_e": -0.13, "adatom's_Hirshfeld_moment_muB_along_the_top_layer's": 0.71, "change_in_the_work_function_eV": -0.13, "adatom's_rough_share_of_the_motion_along_the_path": 0.37, "atoms_around_the_adatom_A": "Rh 0.00 0.00 0.00; Co -0.97 -1.58 -1.22; Rh 1.03 1.52 -1.61; Rh 2.27 -0.74 -1.13; Rh -1.66 1.41 -1.53; Rh -3.18 -0.73 -1.12; Rh 0.98 -0.56 -3.34; Rh -1.68 -0.53 -3.35; Rh -0.27 -2.90 -2.94"}, "site at the step's foot": {"energy_over_the_terrace_site_eV": -1.231, "nearest_neighbours_A": "1 Rh at 2.49, 1 Co at 2.51, 1 Rh at 2.52, 1 Rh at 2.54, 1 Rh at 2.71", "distance_beyond_the_edge's_row_A": 2.16, "height_over_the_edge's_row_A": -0.0, "most_displaced_atom_of_the_slab": "Co, by 0.08 Å", "adatom's_Bader_charge_e": -0.06, "adatom's_Hirshfeld_moment_muB_along_the_top_layer's": -0.33, "change_in_the_work_function_eV": -0.1, "atoms_around_the_adatom_A": "Rh 0.00 0.00 0.00; Rh -1.33 0.10 -2.10; Co -1.28 2.11 -0.51; Rh 1.41 0.08 -2.09; Rh 1.38 2.09 -0.41; Rh 0.04 -2.14 -1.66; Rh 0.04 2.37 -2.61; Rh -2.64 -2.17 -1.70; Rh 2.73 -2.17 -1.71"}, "saddle along the step's foot": {"energy_over_the_terrace_site_eV": -0.359, "nearest_neighbours_A": "1 Rh at 2.36, 1 Co at 2.47, 2 Rh at 2.78", "distance_beyond_the_edge's_row_A": 2.53, "height_over_the_edge's_row_A": -0.03, "most_displaced_atom_of_the_slab": "Rh, by 0.21 Å", "adatom's_Bader_charge_e": -0.05, "adatom's_Hirshfeld_moment_muB_along_the_top_layer's": -0.67, "change_in_the_work_function_eV": -0.11, "adatom's_rough_share_of_the_motion_along_the_path": 0.98, "atoms_around_the_adatom_A": "Rh 0.00 0.00 0.00; Rh 0.00 0.50 -2.31; Co 0.00 2.41 -0.56; Rh -1.32 -1.77 -1.69; Rh 1.32 -1.77 -1.69; Rh -2.68 0.45 -2.13; Rh 2.68 0.45 -2.13; Rh -2.65 2.44 -0.45; Rh 2.65 2.44 -0.45; Rh -1.35 2.74 -2.66; Rh 1.35 2.74 -2.66"}}, "clean_surface": {"work_function_eV": {"PBEsol": 5.04, "r²SCAN+rVV10": 4.95, "RPBE": 4.72}, "largest_Hirshfeld_moment_of_an_atom_muB": {"PBEsol": 1.85, "r²SCAN+rVV10": 2.27, "RPBE": 2.04}}, "free_atom": {"moment_muB": {"PBEsol": 3.0, "r²SCAN+rVV10": 3.0, "RPBE": 3.0}}, "run_times": ["r²SCAN+rVV10 relaxation of a bulk metal in the DFT code (1 atoms): 9 s on 8 vCPUs (AMD EPYC).", "r²SCAN+rVV10 relaxation of a clean slab (80 atoms): 1,849 s on 16 vCPUs (AMD EPYC).", "PBEsol relaxation of a bulk metal in the DFT code (1 atoms): 8 s on 8 vCPUs (AMD EPYC).", "PBEsol relaxation of a clean slab, 2 runs (80 atoms): 163 to 1,016 s each on 16 vCPUs (Intel Xeon).", "search for sites and paths on the learned potential PET-OMat-S v1.0.0 (81 atoms): 611 s on 8 vCPUs (AMD EPYC).", "PBEsol single points that steer the search in the DFT code, 10 runs (81 atoms): 323 to 977 s each on 16 vCPUs (AMD EPYC, Intel Xeon).", "search for sites and paths on the learned potential PET-OMat-S v1.0.0, corrected to the DFT points so far, 4 runs (81 atoms): 169 to 416 s each on 8 vCPUs (AMD EPYC, Intel Xeon).", "PBEsol points that settle a minimum, and its search for lower states, in the DFT code, 3 runs (81 atoms): 854 to 2,045 s each on 16 vCPUs (AMD EPYC, Intel Xeon).", "PBEsol points that settle a saddle, and its search for lower states, in the DFT code, 6 runs (81 atoms): 804 to 1,886 s each on 16 vCPUs (AMD EPYC, Intel Xeon).", "PBEsol single point of a clean slab, with the search for lower states, in the DFT code (80 atoms): 1,247 s on 16 vCPUs (Intel Xeon).", "PBEsol states of a free atom in the DFT code (1 atoms): 15 s on 8 vCPUs (AMD EPYC).", "PBEsol single points for the adatom's vibrations in the DFT code, 6 runs (81 atoms): 355 to 1,195 s each on 16 vCPUs (AMD EPYC, Intel Xeon).", "r²SCAN+rVV10 single point of a clean slab, with the search for lower states, in the DFT code (80 atoms): 1,181 s on 16 vCPUs (AMD EPYC).", "r²SCAN+rVV10 states of a free atom in the DFT code (1 atoms): 51 s on 8 vCPUs (AMD EPYC).", "r²SCAN+rVV10 points that settle a minimum, and its search for lower states, in the DFT code, 3 runs (81 atoms): 1,325 to 3,357 s each on 16 vCPUs (AMD EPYC).", "r²SCAN+rVV10 points that settle a saddle, and its search for lower states, in the DFT code, 6 runs (81 atoms): 1,775 to 4,991 s each on 16 vCPUs (AMD EPYC, Intel Xeon).", "RPBE relaxation of a bulk metal in the DFT code (1 atoms): 8 s on 8 vCPUs (AMD EPYC).", "RPBE relaxation of a clean slab, 2 runs (80 atoms): 162 to 748 s each on 16 vCPUs (AMD EPYC).", "RPBE single point of a clean slab, with the search for lower states, in the DFT code (80 atoms): 766 s on 16 vCPUs (AMD EPYC).", "RPBE states of a free atom in the DFT code (1 atoms): 13 s on 8 vCPUs (AMD EPYC).", "RPBE points that settle a minimum, and its search for lower states, in the DFT code, 3 runs (81 atoms): 508 to 1,157 s each on 16 vCPUs (AMD EPYC, Intel Xeon).", "RPBE points that settle a saddle, and its search for lower states, in the DFT code, 6 runs (81 atoms): 811 to 1,528 s each on 16 vCPUs (AMD EPYC, Intel Xeon)."]}